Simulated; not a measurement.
{"formula": "Mg3(BO3)F3", "space_group": "P6_3/m", "property": "point defect", "of": {"defect": "interstitial H"}, "method": {"name": "HSE06 supercell at one k-point, with the atoms held where r²SCAN left them after a search in PBEsol, and corrected for its size", "program": "VASP 6.6.1, with our DFT code for the band gap and the permittivities, and pydefect 0.10.1 for the correction", "known_error": "Hydrogen's levels were 0.09 eV from measured ones on average in eight semiconductors, though in wide gaps it came out deep where a shallow state is also seen."}, "notes": ["Charges from +1 to −1 were calculated, in a supercell of 120 atoms whose images lie 10.8 Å apart. There, at one mean-value k-point, away from Γ, VASP relaxed eleven defect structures with PBEsol, and then, with r²SCAN, the best at each charge that the defect held. A relaxation stops, often at its first step in the second functional, once it is predicted to gain under 4 meV more in the first or 8 meV in the second, and that gain is counted. One that runs out of steps may have up to 50 meV left. The size correction (after Kumagai and Oba) uses a static permittivity of 5.3 to 5.6 by axis.", "Only its likeliest places were calculated, so a lower one may have been missed. Only the nearest neighbours are listed, so longer bonds may be left out.", "The remaining notes are on the crystal's structure and ground state.", "The gap in r²SCAN is typically 20 to 30% too narrow, by our tests."], "caution": "Some of these results are doubtful; see the notes after them.", "values": {"host_band_gap_eV": 7.59, "stable_charges": [1, -1], "transition_levels": [{"charges": "+1/-1", "above_valence_band_eV": 4.19, "below_conduction_band_eV": 3.4}]}, "structure": {"cell": {"a": 8.806, "c": 3.088}, "sites": [["Mg", "6h", 0.367, 0.0299, 0.25], ["B", "2c", "1/3", "2/3", 0.25], ["O", "6h", 0.1545, 0.6042, 0.25], ["F", "6h", 0.3, 0.2101, 0.25]], "relaxed_in": "r²SCAN", "starting_structure": "a calculated one from the Materials Project"}, "ground_state": {"method": "r²SCAN", "program": "our DFT code", "energy_above_hull_meV_per_atom": 0, "magnetic_order": "none"}, "notes_on_the_results": {"notes": ["VASP then ran HSE06 on three of the defect's structures and on the perfect cell, with the atoms held. Those are the states that were stable in r²SCAN or might become so, and the hybrid hasn't tested any other charge. The valence-band top is the perfect cell's highest level, moved by r²SCAN's step from its k-point to the true top, and the gap of 7.6 eV is HSE06's by our DFT code.", "As the Fermi level rises through the gap, the defect's charge goes from +1 to −1. (+1/−1) lies 4.19 eV above the valence-band top and 3.40 eV below the conduction-band bottom. It takes more than one electron at once (negative U), and there the charge 0 lies 1.22 eV higher.", "Counting from the valence-band top, the study from r²SCAN's energies, in the same gap, has (+1/−1) at 4.16 eV.", "At a charge of +1, it has 1 O at 0.98 Å. At a charge of −1, it has 2 B at 1.33 Å.", "HSE06 often makes so wide a gap too narrow, by a few tenths of an eV or, in the widest, by over 2 eV, so levels may lie further from one edge or both than is given, and one just inside the true gap may be missed."]}, "run_times": {"this_property": ["Our DFT code, r²SCAN single point (20 atoms, 72 k-points): 12 s on 4 vCPUs (Intel Xeon).", "Our DFT code, HSE06 single point with band energies (20 atoms, 54 k-points, bands at 1 k-point): 32 s on 16 vCPUs (AMD EPYC).", "Our DFT code, r²SCAN single point with band energies (20 atoms, 160 k-points, bands at 4 k-points): 13 s on 4 vCPUs (Intel Xeon).", "Our DFT code, r²SCAN DFPT Γ-point phonons, permittivity and Born charges with their ground state (20 atoms, 72 k-points, further k-points of its own for the field's response): 29 s on 16 vCPUs (AMD EPYC).", "pydefect, finite-size charge corrections, 13 runs: 2 to 3 s each on 4 vCPUs (AMD EPYC), summing to 34 s.", "Its runs, timed or not, include those on the perfect crystal, and the semilocal search for the defect's structures."]}}